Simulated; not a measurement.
{"formula": "K2MgSnS4", "space_group": "I-4", "property": "band gap", "method": {"name": "HSE06, without phonons or spin–orbit coupling, but for the values that name the coupling", "program": "dft", "known_error": "In our tests on 150 semiconductors to which it gave 1 to 4 eV, HSE06 missed the measured gap by 0.3 eV on average, and was up to about 1 eV too narrow in ionic ones."}, "notes": ["The change that spin–orbit coupling makes to the gap is from HSE06 made self-consistent with it."], "values": {"band_gap_eV": 3.58, "gap_type": "direct", "valence_top_at": "Γ", "conduction_bottom_at": "Γ", "least_direct_gap_eV": 3.58, "band_gap_with_spin_orbit_eV": 3.57, "least_direct_gap_with_spin_orbit_eV": 3.57}, "structure": {"cell": {"a": 7.193, "c": 8.438}, "sites": [["K", "2a", 0, 0, 0], ["K", "2c", 0, 0.5, 0.25], ["Mg", "2b", 0, 0, 0.5], ["Sn", "2d", 0, 0.5, 0.75], ["S", "8g", 0.1684, 0.2648, 0.6082]], "relaxed_in": "r²SCAN+rVV10", "starting_structure": "a calculated one, made by putting other elements into a structure from the Materials Project or the Crystallography Open Database and relaxing it with the learned potential PET-OMat"}, "ground_state": {"method": "r²SCAN+rVV10", "program": "dft", "energy_above_hull_meV_per_atom": 15, "band_gap_eV": 3.0, "band_gap_with_spin_orbit_eV": 3.0, "magnetic_order": "none"}, "run_times": {"this_property": ["HSE06 single point with band energies (8 atoms, 4×4×4 k-mesh, bands at 1 k-point): 7 s on 16 vCPUs (AMD EPYC).", "HSE06 single point (8 atoms, 16 k-points): 11 s on 16 vCPUs (Intel Xeon).", "HSE06+SOC single point (8 atoms, 16 k-points): 14 s on 16 vCPUs (AMD EPYC).", "Together these used 8.5 vCPU-minutes."]}}